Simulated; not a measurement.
{"formula": "Fe2O3", "space_group": "R-3c", "property": "barrier to an ion's migration", "of": {"ion": "O", "charge": -2, "mechanism": "vacancy", "path": "the easiest"}, "method": {"name": "r²SCAN+U (U = 2.5 eV on Fe) in a supercell, on paths from nudged elastic bands in the learned potential PET-OMat", "program": "The DFT code, with UPET 0.3.1 and ASE 3.30 for the paths", "known_error": "For doubly charged ions in magnets we have compared only two barriers with measurements, and r²SCAN+U was within the measured range for Co in CoO, and 0.4 eV above it for Ni in NiO, where half of that came from a saddle that ended in a higher electronic state."}, "notes": ["The barrier is the least energy, above the lowest form of one isolated vacancy, at which the hops that were found join into an endless path. The energy to make the vacancy, its binding to other defects, and zero-point motion are left out.", "The supercell has 80 atoms and repeats every 10.1 Å, with the crystal's lattice held. The vacancy is made by removing O²⁻, against a uniform background charge, so no polaron goes with it.", "The potential's own figures and the size corrections come from structures that the learned potential PET-OMat relaxed and DFT didn't. The potential was trained on PBE, and has no notion of charge.", "Each energy has its own size correction, for the strain between the defect and its periodic copies, which the potential finds in a cell of 320 atoms. By a sum over point charges, the charge's interaction with its copies makes the barrier too high by about 0.5 eV divided by the static permittivity, which wasn't calculated.", "The search follows a limited number of forms and hops, and can miss a lower path.", "Fixed settings of the search for hops, unless a run says otherwise: BFGS relaxes the defect's forms to 0.015 eV/Å or for 150 steps, whichever comes first. Each hop is first relaxed halfway along, in up to 5 of the roomiest ways past the atoms in between. Only hops that may bear on a barrier, and a few more, get a band, by one of those ways. Another way gets one only if its middle lies below that band's top, so a lower way can be missed. A band starts with 5 to 9 images between its ends, and has springs of 1 eV/Å² and the improved tangent. FIRE moves it to 0.3 eV/Å or for 25 steps, and then, with its top image climbing and looser limits for the others, to 0.04 eV/Å or for 80 steps. A band that passes a resting place is split there. A top image that hasn't settled is then moved on its own, by BFGS. A hop is given up if its ends relax to other places, if over 0.12 eV/Å is left on its top image, or if an atom jumps over 2.2 Å between images. In a larger cell BFGS relaxes each form and saddle to 0.01 eV/Å or for 110 steps, with a saddle kept from moving along its band. Any band still running 120 minutes into the search is stopped, and so is any relaxation at 180 minutes.", "Fixed settings of DFT's correction of a hop: it takes up to 10 quasi-Newton steps, which start from the potential's force constants and move no atom over 0.2 Å. They end once the next is predicted to change the energy by under 0.02 eV, or 0.06 after the last that is allowed, and that change is added. A saddle whose first forces reach 0.15 eV/Å (rms) is also tested by a step off it, if any step is left.", "The remaining notes are on the crystal's structure and ground state.", "In our tests on oxides, the gap in r²SCAN with a U missed measured ones by 0.5 eV on average, and was about as often too wide as too narrow.", "r²SCAN+U can choose the wrong magnetic order, or give one to a crystal that really has none."], "caution": "Some of these results are doubtful; see the notes after them.", "values": {"barrier_eV": 1.27, "path_crosses_the_crystal": "in all three directions", "hops_calculated_in_DFT": [{"between": "two O sites", "length_Å": 2.89, "direction": "along ⟨201⟩", "saddle_above_the_lowest_form_eV": 1.27}], "neighbours_of_the_moving_ion": {"at_the_limiting_saddle": "2 Fe at 1.90 to 2.10 Å, 1 more Fe at 2.29 Å and 5 O at 2.57 to 2.94 Å", "nearest_other_atom_there": "Fe at 2.63 Å", "nearest_Fe_there_had_they_not_moved": "1.82 to 2.22 Å", "nearest_Fe_when_it_is_on_its_lattice_site": "4 at 1.95 to 2.12 Å"}, "size_correction_in_the_barrier_eV": 0.05, "by_the_learned_potential_alone": {"barrier_eV": 1.05, "energies_along_the_limiting_hop_without_size_correction_eV": [0.0, 0.29, 0.71, 1.0, 0.79, 0.34, 0.0], "limiting_hop_bows_by_Å": 0.4}}, "structure": {"cell": {"a": 5.048, "c": 13.785}, "sites": [["Fe", "12c", 0, 0, 0.145], ["O", "18e", 0.3055, 0, 0.25]], "relaxed_in": "r²SCAN+U (U = 2.5 eV on Fe)", "starting_structure": "a measured one from the Crystallography Open Database"}, "ground_state": {"method": "r²SCAN+U", "program": "dft", "energy_above_hull_meV_per_atom": 0, "magnetic_order": "antiferromagnetic"}, "notes_on_the_results": {"notes": ["The supercell's net moment is 0.0 μB with the vacancy at rest, and 0.0 at the saddle. Each was started from one pattern of spins, and other states of the spins or orbitals, which weren't searched, could shift the barrier.", "On the potential's vacancy and saddle, r²SCAN+U found forces of 0.22 eV/Å (rms). Relaxing them in r²SCAN+U moved atoms by up to 0.14 Å. That took 3 steps for the vacancy and 1 step for the saddle.", "Of 5 candidate hops, the potential has a finished band for 4. With no correction for the cell's size, it has the limiting hop's top at 1.00 eV. The lowest hops that this calculation left to the potential are one of 2.67 Å along ⟨1 −1 0⟩, with its top at 0.70 eV; one of 2.78 Å, at 1.89 eV; one of 3.04 Å in the ab plane, at 1.90 eV. Those with no finished band include one of 4.02 Å, whose roughly relaxed middle lies at 5.38 eV.", "To the potential this lattice is squeezed, with a mean pressure of 9.6 GPa, which can shift its own values. PET-OMat learned the oxides and fluorides of Fe with a Hubbard U. PET-OMat takes no spins as input, and learned mostly from parallel ones.", "In the supercell the potential has 1.00 eV for the saddle that limits its own easiest path, and on the same structures, with no atom moved, a second potential, MACE-MPA-0, has 0.74 eV."]}, "run_times": {"this_property": ["The learned potential PET-OMat, relaxations and nudged elastic bands for a vacancy's hops, then single points of the smaller cell in MACE-MPA-0 (79 atoms, at least 4 paths, minima and saddles relaxed again with 319 atoms): 3.9 min on 16 vCPUs (AMD EPYC).", "The learned potential PET-OMat, finite-difference Hessian to precondition DFT's steps, 2 runs (79 atoms): 43 to 44 s each on 4 vCPUs (Intel Xeon).", "r²SCAN+U single point, 6 runs (79 atoms, 1 k-point, spin-polarised, charged cell): 31 to 47 s each on 4 vCPUs (AMD EPYC), summing to 4.0 min.", "Together these used 84 vCPU-minutes."]}}